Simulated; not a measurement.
{"formula": "Ba2In3Al4Sn", "space_group": "P-4m2", "property": "plasma frequency and Fermi velocity", "method": {"name": "r²SCAN", "program": "The DFT code and BoltzTraP2 26.3.1", "known_error": "In our tests on 28 metals, its plasma frequencies missed the measured ones by 13% in the median and were mostly too high, most of all in the magnets Fe and FeSn, at 1.7 and 2.6 times the measured."}, "notes": ["BoltzTraP2 interpolated the bands from 3410 irreducible k-points. The sums over the Fermi surface are at 300 K, without spin–orbit coupling. The plasma frequency is Drude's, unscreened. All electrons are taken to have one mean free path λ, which isn't calculated. Correlations that make electrons heavier are left out."], "values": {"plasma_frequency_eV": 4.52, "rms_fermi_velocity_1e5_m_per_s": 9.22, "resistivity_times_mean_free_path_1e-16_ohm_m2": 24.1, "lowest_plasma_frequency_eV": 1.81, "highest_plasma_frequency_eV": 5.38, "resistivity_times_mean_free_path_along_best_axis_1e-16_ohm_m2": 17.2, "resistivity_times_mean_free_path_along_worst_axis_1e-16_ohm_m2": 116}, "structure": {"cell": {"a": 4.859, "c": 11.403}, "sites": [["Ba", "2g", 0, 0.5, 0.2528], ["In", "1a", 0, 0, 0], ["In", "2g", 0, 0.5, 0.6292], ["Al", "1c", 0.5, 0.5, 0.5], ["Al", "1d", 0, 0, 0.5], ["Al", "2g", 0, 0.5, 0.8695], ["Sn", "1b", 0.5, 0.5, 0]], "relaxed_in": "r²SCAN", "starting_structure": "a calculated one from the Alexandria database"}, "ground_state": {"method": "r²SCAN", "program": "dft", "energy_above_hull_meV_per_atom": 42, "magnetic_order": "none"}, "notes_on_the_results": {"notes": ["The plasma frequency is 5.38 eV in the ab plane and 1.81 along c, with a root mean square of 4.52. On their own k-mesh, these sums have 0.25 states per eV and atom at the Fermi level.", "The resistivity times λ is 17.2 × 10⁻¹⁶ Ω m² in the ab plane and 116 along c, with a harmonic mean of 24.1."]}, "run_times": {"this_property": ["r²SCAN single point with band energies (10 atoms, 192 k-points, bands at 40 k-points): 21 s on 4 vCPUs (AMD EPYC).", "r²SCAN single point with band energies, 11 runs (10 atoms, 192 k-points): from 11 s (bands at 207 k-points) to 56 s (bands at 1,705 k-points) on 16 vCPUs (AMD EPYC), summing to 5.3 min.", "BoltzTraP2, band interpolation and Boltzmann transport, 5 runs (10 atoms, 6 bands): from 3 s (40 irreducible k-points) to 13 s (1,260 irreducible k-points) on 4 vCPUs (AMD EPYC), summing to 34 s.", "BoltzTraP2, band interpolation and Boltzmann transport (10 atoms, 6 bands, 3,410 irreducible k-points): 59 s on 32 vCPUs (AMD EPYC).", "Together these used 2.0 vCPU-hours."]}}